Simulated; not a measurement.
{"formula": "BaSiO3", "space_group": "P2_12_12_1", "property": "point defect", "of": {"defect": "F on O's site", "site": ["O", "4a", 0.2436, 0.6141, 0.8329]}, "method": {"name": "r²SCAN supercell at one k-point, searched from several starting structures in PBEsol, corrected for its size, and set against HSE06's band edges, with the energies of the states that are stable or nearly so from a larger supercell of 160 atoms", "program": "VASP 6.6.1, with our DFT code for the band edges and the permittivity, and pydefect 0.10.1 for the correction", "known_error": "Twenty donors' levels were 0.15 eV from measured ones on average, but the seven deeper than 0.1 eV were 0.4 off and the worst 1.4; formation energies were 0.5 eV off for Schottky and Frenkel pairs, nearly all in halides, and a like calculation of neutral oxygen vacancies was 0.8 eV off; those tests had no larger supercell."}, "notes": ["Only the nearest neighbours are listed, so longer bonds may be left out. An element's sites are numbered in the order in which the structure lists them. HSE06 often makes so wide a gap too narrow, by a few tenths of an eV or, in the widest, by over 2 eV, so levels may lie further from one edge or both than is given, and one just inside the true gap may be missed. The edges' error also passes into the formation energies of charged states, and of those with a shallow or localised carrier.", "The remaining notes are on the crystal's structure and ground state.", "A real form can lie above another if it is made at high pressure or temperature. DFT can also misrank two forms, as r²SCAN puts rutile above anatase, and hcp Co above bcc.", "The gap in r²SCAN is typically 20 to 30% too narrow, by our tests."], "values": {"host_band_gap_eV": 6.38, "stable_charges": [1, -1], "transition_levels": [{"charges": "+1/-1", "above_valence_band_eV": 4.62, "below_conduction_band_eV": 1.76}], "formation_energy_with_fermi_level_at_valence_band_top_eV": {"+1": -3.0, "0": 2.48, "-1": 6.24}, "formation_energy_with_fermi_level_in_mid_gap_eV": 0.19, "growth_for_these_energies": {"favours_the_defect": "most", "chemical_potentials_from_elements_at_0_K_eV": {"F": -5.21, "O": -4.67}, "in_equilibrium_with": ["elemental Si", "solid Ba₂Si₃O₈ from the Materials Project", "solid BaF₂ from the Materials Project"]}}, "structure": {"cell": {"a": 4.589, "b": 5.618, "c": 12.475}, "sites": [["Ba", "4a", 0.229, 0.1867, 0.1426], ["Si", "4a", 0.1759, 0.8004, 0.9266], ["O", "4a", 0.1771, 0.2794, 0.5434], ["O", "4a", 0.2408, 0.0762, 0.904], ["O", "4a", 0.2436, 0.6141, 0.8329]], "relaxed_in": "r²SCAN", "starting_structure": "a calculated one from the Materials Project"}, "ground_state": {"method": "r²SCAN", "program": "our DFT code", "energy_above_hull_meV_per_atom": 15, "magnetic_order": "none"}, "notes_on_the_results": {"notes": ["Charges from +1 to −1 were calculated, in a supercell of 80 atoms whose images lie 10.8 Å apart. There, at one mean-value k-point, away from Γ, VASP relaxed 42 defect structures with PBEsol, and then, with r²SCAN, the best at each charge that the defect held. A relaxation stops, often at its first step in the second functional, once it is predicted to gain under 4 meV more in the first or 8 meV in the second, and that gain is counted. One that runs out of steps may have up to 50 meV left. The size correction (after Kumagai and Oba) uses a static permittivity of 10.3 to 16.2 by axis. Each of three sites of O had its own search through the charges. The numbers here are for the site O3, on which the defect costs least in r²SCAN, to within 0.05 eV, at a charge of −1.", "Aligned by the mean electrostatic potential, HSE06's valence-band top lies 0.80 eV below r²SCAN's, and its conduction-band bottom 0.27 eV above r²SCAN's, whose gap is 5.31 eV with the supercell's settings. Unless it is said below, a deep level stays put while those edges move, so its depth changes by that edge's shift.", "With r²SCAN, VASP also relaxed the states that are stable or nearly so in a larger supercell, of 160 atoms whose images lie 14.5 Å apart, and corrected them likewise. That changed their energies by −0.01 eV at +1, −0.01 eV at 0 and +0.04 eV at −1. The results include those changes, while the structures and any other state's energy are the first cell's. Counting from the valence-band top, the first cell alone gave (+1/−1) at 4.59 eV.", "The level (+1/−1) takes more than one electron at once (negative U), and there the charge 0 lies 0.85 eV higher.", "At a charge of +1, it has 1 Si at 1.65 Å, where O had 1 Si at 1.60 Å. At a charge of −1, it has 3 Ba at 2.61 to 2.66 Å, 5 O at 2.68 to 3.12 Å and 1 Si at 2.93 Å, where O had 1 Si at 1.60 Å and 2 Ba at 2.63 to 2.81 Å (of which 1 Si is now 3.46 Å away), and lies 1.7 Å off the site.", "The levels on the other sites are only for information, and are from r²SCAN's energies in the first supercell, counted from HSE06's valence-band top. On O2 it costs 0.07 eV less in mid-gap, and has (+1/−1) at 4.83 eV. On O1 it costs 1.24 eV more in mid-gap, and has (+1/−1) at 3.98 eV.", "F₂ and O₂ are taken as no richer than at 1000 K and 1 bar, and all else is at 0 K. With the Fermi level less than 3.00 eV above the valence-band top, or less than 0.14 eV below the conduction-band bottom, its energy is below zero, so it would form until it had pushed the Fermi level back.", "The remaining notes are on the crystal's structure and ground state.", "The crystal lies 15 meV per atom above another structure of this formula, one from the Materials Project in space group C2/c."]}, "run_times": {"this_property": ["Our DFT code, r²SCAN single point (20 atoms, 32 k-points): 8 s on 4 vCPUs (AMD EPYC 9R45).", "Our DFT code, HSE06 single point with band energies (20 atoms, 18 k-points, bands at 7 k-points): 71 s on 16 vCPUs (AMD EPYC 9R45).", "Our DFT code, r²SCAN single point with band energies (20 atoms, 64 k-points, bands at 4 k-points): 16 s on 4 vCPUs (Intel Xeon 6975P-C).", "Our DFT code, r²SCAN DFPT Γ-point phonons, permittivity and Born charges with their ground state (20 atoms, 32 k-points, further k-points of its own for the field's response): 47 s on 16 vCPUs (AMD EPYC).", "pydefect, finite-size charge corrections, 45 runs: 2 to 4 s each on 4 vCPUs, summing to 97 s.", "Its runs, timed or not, include those on the perfect crystal, and any on an element, but not those behind its hull of competing phases."]}}